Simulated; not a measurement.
{"formula": "Na3CeF7", "space_group": "Cm", "property": "effective masses", "method": {"name": "r²SCAN without spin–orbit coupling or phonons, as the bare bands' conductivity masses, averaged over each edge's carriers at 300 K", "program": "The DFT code and BoltzTraP2 26.3.1"}, "notes": ["A carrier's mass is the harmonic mean over directions.", "The distance to the next band is the least at one k-point, among the states within 0.1 eV of the edge.", "Values are capped at 50 mₑ. A heavier mass is only rough, and the interpolation's noise can make it far too light.", "Coordinates of k are in the reciprocal axes of the conventional cell.", "The remaining notes are on the crystal's structure and ground state.", "The gap of a halide in r²SCAN is typically 25 to 35% too narrow, by our tests."], "caution": "Some of these results are doubtful; see the notes after them.", "values": {"electron_mass_mₑ": "over 50", "electron_masses_by_direction_mₑ": {"at 17° from the normal to the bc plane": "over 50", "along b": "over 50", "at 17° from c": "over 50"}, "electron_density_of_states_mass_mₑ": "over 50", "conduction_bottom_at": "zone-boundary point k = (1, 0, −0.5)", "distance_to_the_next_conduction_band_eV": 0.09, "hole_mass_mₑ": 10, "hole_masses_by_direction_mₑ": {"along a": 6.9, "along b": 8.7, "normal to the ab plane": 24}, "hole_density_of_states_mass_mₑ": 19, "effective_density_of_valence_states_at_300_K_per_cm3": 2.1e+21, "valence_top_at": "zone-boundary point k = (0, 0, 0.5)", "distance_to_the_next_valence_band_eV": 0.0}, "structure": {"cell": {"a": 8.163, "b": 7.467, "c": 6.902, "beta": 128.79}, "sites": [["Na", "2a", 0, 0, 0], ["Na", "4b", -0.0077, 0.2746, 0.5593], ["Ce", "2a", 0.4547, 0, 0.0035], ["F", "2a", 0.1026, 0, 0.7608], ["F", "2a", 0.3926, 0, 0.2763], ["F", "2a", 0.6548, 0, 0.8825], ["F", "4b", 0.1468, 0.2761, 0.2444], ["F", "4b", 0.3402, 0.2354, 0.7524]], "relaxed_in": "r²SCAN", "starting_structure": "a calculated one from the Materials Project"}, "ground_state": {"method": "r²SCAN", "program": "dft", "energy_above_hull_meV_per_atom": 25, "magnetic_order": "none"}, "notes_on_the_results": {"notes": ["The conduction band comes within 0.02 eV of its bottom at the zone-boundary point k = (0, 0, 0.5) too.", "Electrons, whose edge lies at the zone-boundary point k = (1, 0, −0.5): 1600 mₑ at 17° from the normal to the bc plane, 2600 along b and 5200 at 17° from c, with a harmonic mean of 2500. Their band comes within 0.02 eV of that edge at the zone-boundary point k = (0, 0, 0.5), where the gap counts as direct. Their density-of-states mass, with all bands and valleys, is 53 mₑ. At the edge's own wavevector, the next band lies 0.10 eV higher. Among the states within 0.1 eV of the edge, that vertical distance falls to about 0.09 eV.", "The conduction band may be cerium's 4f, which r²SCAN misplaces."], "on_the_method": {"known_error": "We have no test on bands as narrow as its electrons' and holes', whose masses depend strongly on the functional, and whose real carriers often hop as small polarons."}}, "run_times": {"this_property": ["r²SCAN single point with band energies, 2 runs (11 atoms, 60 k-points): 10 s (bands at 18 k-points) and 24 s (bands at 97 k-points) on 4 vCPUs (Intel Xeon).", "r²SCAN single point with band energies, 3 runs (11 atoms, 60 k-points): from 19 s to 42 s (both of those: bands at 320 k-points) on 16 vCPUs, summing to 92 s.", "BoltzTraP2, band interpolation and Boltzmann transport (11 atoms, 14 bands, 373 irreducible k-points): 19 s on 4 vCPUs (AMD EPYC).", "Together these used 28 vCPU-minutes."]}}